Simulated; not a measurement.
{"property": "capture of carriers at a defect's level", "host": "monoclinic HfO₂", "formula": "HfO2", "space_group": "P2_1/c", "defect": "Ca on a site of Hf next to S on a site of O", "symbol": "Ca_Hf–S_O", "level": "(0/-1)", "lies_on": "site 2 of O's 2 kinds (3 Hf at a mean 2.08 Å in the crystal)", "method": "Every value is calculated by DFT, and not measured, in our plane-wave PAW DFT code. Each is under its method's name: the screened hybrid HSE06; DD-r²SCAN, which is r²SCAN with a share of 1/ε∞ = 0.22 of unscreened exact exchange; the middle-range hybrid HISS; or plain r²SCAN, whose gap is too narrow. The cell has 144 sites, on r²SCAN's lattice, with one mean-value k-point and smooth cutoffs centred on 510 eV (HSE06 and HISS) and 540 eV (DD-r²SCAN and r²SCAN). Each charge's start came from a search of many sites, shapes and spins in r²SCAN and HSE06, on an earlier build. HSE06 relaxed those starts. To find two states that a downhill path joins, one charge's structure is then given the other charge and relaxed. Each method relaxed both states at those spins, and followed each along the line through the minima, with closed shells kept unpolarised. Lower electronic states were searched for at both minima's structures, and not at the other points. The points take a looser SCF tolerance than the default, which moved a test's energy by under 0.2 meV. Where the carrier leaves its orbital on the defect, the difference of the two curves is extended as a straight line. Levels have Kumagai and Oba's correction (Phys. Rev. B 89, 195205), and count from that method's own band edges. The ions beyond the cell are added, as a second vibration that a point charge displaces, to the relaxation energies, Huang–Rhys factors, light, barriers and cross-sections. Cross-sections follow Alkauskas, Yan and Van de Walle (Phys. Rev. B 90, 075202), on each method's anharmonic curves. All take HSE06's electron–phonon coupling with the bands within 26 meV of the edge, uncorrected for the cell's charge, and a point charge's Sommerfeld factor at HSE06's harmonic mean mass. That analysis is by our own code. There is no spin–orbit coupling, dispersion term, vibrational entropy or narrowing of the gap by vibrations.", "lab_check": {"result": "This kind missed most of the marks that were set before it was compared with measurements. Only its levels passed. The figures are HSE06's, mostly for Si, Ge and GaN, and no gate oxide or silicon nitride was checked.", "levels": "Passed in HSE06 and DD-r²SCAN, and missed in the other two. 55 of 57 were found, and missed by 0.13 eV on average (10% of the gap), and by up to 0.67. DD-r²SCAN's missed by 0.13, HISS's by 0.18 and r²SCAN's by 0.28. Differences within a host missed by 0.14 eV, which is 90% of their mean size, though those over 0.2 eV had the right sign in 93% of pairs. The only three in oxides (Ga₂O₃ and ZnO) were all about 0.4 eV too shallow (34 to 71% of their depth). HSE06's gaps of GaN and AlN are 8% too narrow, and the other hybrids' 5 to 16% too wide. Oxides' gaps may be further off.", "relaxation_energies": "Missed. 20 were too large by 0.17 eV on average (53% of the measured mean), as an offset and not a factor, and the other hybrids' were larger still. In GaN about 0.07 eV of that comes from how the measured ones are defined. Changes within a host were good to 28%, and those over 0.1 eV had the right sign in 96% of pairs. Ten phonon energies were 37% too low, largely as they leave out the ions beyond the cell.", "light": "Missed. All 16 energies were too low, by 0.45 eV on average (17%; DD-r²SCAN's missed by 12% and HISS's by 11%) and by up to 1.3 in ZnO, though changes over 0.2 eV within a host all had the right sign. Ten widths in GaN were within 11% on average, but their order was unreliable.", "cross_sections": "Missed badly. 30 of 44 got a value. The 16 that release under three times their relaxation energy were off by a median factor of 10, and by up to 10⁵. The other 14 were off by a median factor of about 6,000, and by up to 10¹⁰ or more, nearly all too low, as were all 7 at attractive centres.", "barriers": "Missed. The cross-sections' own had a value for only 11, which missed by 0.02 eV on average, or as much as their size. Of the 16 classical barriers on the curves, 8 were under 0.1 eV, and the rest were 0.12 to 2.3 eV. So a high barrier or a small cross-section here doesn't show that the real capture is slow."}, "known_error": "A random sample, of 69 levels of 25 defects, was repeated in HSE06 in a cell about twice as large, at one k-point. In gaps over 2 eV the levels moved by 0.3% of the gap on average, the relaxation energies by 1.5% of their mean and the barriers by 5% of theirs. In narrower gaps those were 1.3%, 7% and 27%, the last mostly in a few cases. Cross-sections typically moved under twofold, but at worst by over 10⁵ (in Ge). By the later, fuller set of those repeats, about one in nine distances between the minima, and one in seven Huang–Rhys factors, moved by 10% or more. Searching 26 crossings in all coordinates changed their barriers by about 20% of their mean, and lowered 5 by over 0.1 eV. In a small cell, VASP's HSE06 repeated 172 sums of the two relaxation energies to 0.3% of their mean in the wider gaps, and to 0.5% in the narrower. In one more it ended in another electronic state, and was 55% higher. A barrier that rests on an extended curve is rough. Searching 61 defects again, with three times the random moves, found a lower state at 7 of their 183 stable charges (4%).", "definitions": "Q is the mass-weighted distance along the straight line from the higher charge's minimum (x = 0) to the lower's (x = 1). A charge's relaxation energy is its energy at the other's structure above its own minimum. Its phonon energy is from the cell's curvature along Q about that minimum, and its Huang–Rhys factor counts the phonons in its relaxation. A barrier on the curves is the least classical energy at which the two states meet, with the carrier at its band's edge. Tunnelling or a crossing off the line can make a real activation energy far lower, and a repulsive centre's field adds to it. Marcus's is (released − λ)²/4λ, for the mean relaxation energy λ, where the two are within twofold. A capture is inverted if it releases more than the final charge's relaxation energy. Light's energies are vertical ones, between the level and that band's edge. They're given where they lie in the gap and both charges keep the carrier on the defect, and don't show that it glows. A width is at half height, for a Gaussian. It takes one vibration along the line for all those in the cell, and so is narrower than they would give wherever soft and stiff ones both take part. A cross-section is for direct capture by many phonons alone, into one final structure, and is the coefficient over √(3kT/m), with the density-of-states mass. It leaves out capture through excited or hydrogen-like states, other vibrations, Auger capture and light, so a real one can be far larger. The carrier is taken to be in its band, though many oxides trap holes by themselves. A host's atom between the sites, with an empty site beside it, has sometimes just swung aside by about 1 Å, with its bonds whole. A small v is a vacancy.", "notes_with_values_in_HSE06_unless_they_name_another_method": ["In this host HSE06 traps a hole with no defect, about 0.11 eV from its band's edge. So a defect binds one only by as much as its level is deeper than that.", "Some of these results are doubtful; see the notes after them."], "band_gap_eV": {"HSE06": 5.72, "DD-r²SCAN": 6.58, "HISS": 6.58, "r²SCAN": 4.59}, "level_above_valence_band_eV": {"HSE06": 2.91, "DD-r²SCAN": 3.24, "HISS": 3.51, "r²SCAN": 1.96}, "distance_between_the_minima_u½Å": {"HSE06": 4.03, "DD-r²SCAN": 4.05, "HISS": 4.03, "r²SCAN": 4.23}, "longest_move_of_an_atom_Å": {"HSE06": 0.44, "DD-r²SCAN": 0.44, "HISS": 0.44, "r²SCAN": 0.46}, "part_of_each_relaxation_energy_from_ions_beyond_the_cell_eV": 0.28, "states": [{"charge": 0, "net_spin_μB": 0, "structure_in_HSE06": "One Ca lies on a 7-fold site of Hf, with 6 O at 2.18 to 2.37 Å and 1 S at 3.24 Å. One S lies between the sites, with 1 O at 1.69 Å and 3 Hf at 2.48 to 2.62 Å. A 3-fold site of O is empty, 2.21 Å from the Ca and 1.30 Å from the S. Those two atoms are 3.24 Å apart.", "relaxation_energy_eV": {"HSE06": 2.33, "DD-r²SCAN": 2.43, "HISS": 2.69, "r²SCAN": 1.9}, "phonon_energy_meV": {"HSE06": 52, "DD-r²SCAN": 53, "HISS": 56, "r²SCAN": 48}, "Huang_Rhys_factor": {"HSE06": 43.0, "DD-r²SCAN": 44.0, "HISS": 46.0, "r²SCAN": 37.0}}, {"charge": -1, "net_spin_μB": 1, "structure_in_HSE06": "One Ca lies on a 7-fold site of Hf, with 6 O at 2.19 to 2.39 Å and 1 S at 2.90 Å. One S lies between the sites, with 8 O at 2.35 to 2.99 Å, 3 Hf at 2.43 to 2.74 Å and 1 Ca at 2.90 Å. A 3-fold site of O is empty, 2.20 Å from the Ca and 1.04 Å from the S. Those two atoms are 2.90 Å apart. Only an atom's twelve nearest neighbours are counted, and others may be as near as the last.", "relaxation_energy_eV": {"HSE06": 2.35, "DD-r²SCAN": 2.46, "HISS": 2.52, "r²SCAN": 2.31}, "phonon_energy_meV": {"HSE06": 28, "DD-r²SCAN": 28, "HISS": 29, "r²SCAN": 26}, "Huang_Rhys_factor": {"HSE06": 77.0, "DD-r²SCAN": 80.0, "HISS": 81.0, "r²SCAN": 80.0}}], "electron_capture": {"reaction": "Ca_Hf–S_O(0) + e⁻ → Ca_Hf–S_O(-1)", "centre": "neutral", "energy_released_eV": {"HSE06": 2.81, "DD-r²SCAN": 3.34, "HISS": 3.07, "r²SCAN": 2.63}, "barrier_rests_on_an_extended_curve_in": "HSE06, DD-r²SCAN, HISS and r²SCAN", "barrier_on_the_curves_eV": {"HSE06": 0.05, "HISS": 0.07, "r²SCAN": 0.02}, "Marcus's_barrier_eV": {"HSE06": 0.02, "DD-r²SCAN": 0.08, "HISS": 0.02, "r²SCAN": 0.03}, "emitted_light_eV": {"HSE06": 0.46, "DD-r²SCAN": 0.88, "HISS": 0.55, "r²SCAN": 0.32}, "its_width_at_0_K_eV": {"DD-r²SCAN": 0.63}, "absorbed_light_that_frees_the_carrier_eV": {"HSE06": 5.14, "DD-r²SCAN": 5.77, "HISS": 5.76, "r²SCAN": 4.53}, "doubts_on_the_cross_section": "With the coupling at Ca_Hf–S_O(0) instead, HSE06 gives 2.1e-17 cm².", "direct_multiphonon_cross_section_at_300_K_cm²": {"HSE06": 2e-18, "DD-r²SCAN": 1.3e-19, "HISS": 1.3e-18, "r²SCAN": 4e-18}, "its_range_among_the_hybrids_in_decades": 1.2, "in_HSE06": {"coupling_eV_per_u½Å": 0.0004, "coupling_taken_at": "Ca_Hf–S_O(-1)", "Sommerfeld_factor_at_300_K": 1.0, "coefficient_at_300_K_cm³_per_s": 1.8e-11, "cross_section_cm²": {"150 K": 2.4e-18, "450 K": 1.8e-18}, "its_activation_energy_near_300_K_eV": 0.0}}, "hole_capture": {"reaction": "Ca_Hf–S_O(-1) + h⁺ → Ca_Hf–S_O(0)", "centre": "attractive", "energy_released_eV": {"HSE06": 2.91, "DD-r²SCAN": 3.24, "HISS": 3.51, "r²SCAN": 1.96}, "barrier_rests_on_an_extended_curve_in": "r²SCAN", "barrier_on_the_curves_eV": {"HSE06": 0.08, "r²SCAN": 0.0}, "Marcus's_barrier_eV": {"HSE06": 0.03, "DD-r²SCAN": 0.06, "HISS": 0.08, "r²SCAN": 0.0}, "emitted_light_eV": {"HSE06": 0.58, "DD-r²SCAN": 0.81, "HISS": 0.81, "r²SCAN": 0.06}, "its_width_at_0_K_eV": {"DD-r²SCAN": 0.54, "HISS": 0.59}, "absorbed_light_that_frees_the_carrier_eV": {"HSE06": 5.26, "DD-r²SCAN": 5.7, "HISS": 6.02, "r²SCAN": 4.27}, "doubts_on_the_cross_section": "With the coupling at Ca_Hf–S_O(-1) instead, HSE06 gives 2e-18 cm². A value over 1.4e-14 cm² passes what s-wave scattering allows at 300 K, so it only shows that the capture is very fast.", "direct_multiphonon_cross_section_at_300_K_cm²": {"HSE06": 1.7e-14, "DD-r²SCAN": 2.7e-15, "HISS": 4.7e-15, "r²SCAN": 1.6e-13}, "its_range_among_the_hybrids_in_decades": 0.8, "in_HSE06": {"coupling_eV_per_u½Å": 0.012, "coupling_taken_at": "Ca_Hf–S_O(0)", "Sommerfeld_factor_at_300_K": 15.0, "coefficient_at_300_K_cm³_per_s": 1.1e-07, "cross_section_cm²": {"150 K": 1.9e-14, "450 K": 1.8e-14}, "its_activation_energy_near_300_K_eV": 0.0}}, "agreement_between_methods": {"the_level_lies": {"in the gap's upper half": "HSE06 and HISS", "in the gap's lower half": "DD-r²SCAN and r²SCAN"}, "the_lower_barrier_on_the_curves_is": {"neither, within 0.05 eV or both too high": "HSE06, DD-r²SCAN and r²SCAN", "the electron's": "HISS"}, "the_electron's_capture_is": {"inverted": "HSE06, DD-r²SCAN, HISS and r²SCAN"}, "the_hole's_capture_is": {"inverted": "HSE06, DD-r²SCAN, HISS and r²SCAN"}, "range_of_λ_among_the_hybrids_as_percent_of_its_mean": 11}, "atoms_in_HSE06": {"orbital_that_takes_the_carrier": "By Löwdin's projections at x = 0.5 and one k-point, which can make like atoms differ, it has 49% on S1 (mostly p) and 27% on O1 (mostly p), and 1% on the half of the atoms that is furthest from the defect.", "bonds_and_near_distances_that_change_most_Å_from_0_to_-1": ["O1–S1 1.691 → 2.355", "Ca1–S1 3.244 → 2.900", "Hf4–S1 3.303 → 3.463", "Hf5–S1 3.377 → 3.225", "Hf3–O1 2.237 → 2.095", "Hf3–S1 2.619 → 2.743"], "columns": "atom | place at x = 0, in Å from the defect's middle | move to x = 1, in Å | moments at x = 0 and 1, in μB | Bader charges likewise", "nearest_atoms": ["Ca1 | -0.43 -0.36 -1.71 | 0.01 0.01 0.01 | 0.00 0.03 | 1.59 1.58", "S1 | 0.11 -0.01 1.47 | -0.06 -0.05 -0.32 | 0.00 0.52 | -0.10 -0.77", "O1 | 0.00 1.14 2.70 | -0.22 0.27 0.27 | 0.00 0.26 | -1.25 -1.24", "O2 | 0.75 1.37 -2.34 | 0.01 -0.01 -0.02 | 0.00 0.00 | -1.36 -1.36", "O3 | 1.49 -1.34 -1.23 | 0.02 -0.02 -0.04 | 0.00 0.02 | -1.35 -1.35", "O4 | -1.16 -1.85 -3.17 | 0.01 0.00 0.00 | 0.00 0.00 | -1.40 -1.40", "Hf1 | -1.06 2.10 0.92 | 0.00 -0.01 0.07 | 0.00 0.03 | 2.66 2.67", "O5 | -1.57 -1.90 -0.39 | -0.02 -0.03 -0.02 | 0.00 0.03 | -1.40 -1.39", "Hf2 | 2.33 -0.82 0.53 | -0.02 -0.02 0.00 | 0.00 0.02 | 2.68 2.67", "O6 | -2.02 0.96 -0.56 | -0.04 0.01 0.00 | 0.00 0.01 | -1.41 -1.41", "O7 | -1.64 0.83 -3.37 | 0.00 0.00 0.00 | 0.00 0.00 | -1.40 -1.41", "O8 | 0.98 -2.36 1.16 | 0.06 -0.08 0.00 | 0.00 0.03 | -1.34 -1.34", "Hf3 | -1.37 -0.38 3.59 | 0.08 0.09 -0.06 | 0.00 0.00 | 2.74 2.75", "O9 | 0.85 2.90 1.15 | -0.02 0.01 0.02 | 0.00 0.00 | -1.38 -1.38", "Hf4 | 1.72 2.36 3.11 | -0.10 -0.04 0.01 | 0.00 0.01 | 2.76 2.77", "Hf5 | -3.06 -0.70 0.53 | 0.01 0.01 -0.01 | 0.00 0.00 | 2.78 2.78"]}, "curves_in_HSE06": {"columns": "x | Q in u½Å | the cell's energy in eV above its own minimum, of Ca_Hf–S_O(0) | of Ca_Hf–S_O(-1). Brackets mark a point that the curve leaves out, as one charge's electrons are changing their state there or before it, and a dash one that wasn't obtained.", "points": ["-0.54 | -2.16 | 2.664 | –", "-0.42 | -1.71 | 1.451 | –", "-0.30 | -1.22 | 0.633 | (3.522)", "-0.20 | -0.81 | 0.252 | (2.988)", "0.00 | 0.00 | 0.000 | 2.068", "0.25 | 1.01 | 0.245 | 1.128", "0.50 | 2.02 | 0.780 | 0.466", "0.75 | 3.03 | 1.413 | 0.106", "1.00 | 4.03 | 2.044 | 0.000", "1.28 | 5.16 | 2.701 | 0.110", "1.67 | 6.73 | 3.542 | 0.566", "2.07 | 8.36 | (4.503) | 1.427", "2.44 | 9.85 | – | 2.650"]}, "host_crystal": {"primitive_cell_Å": ["5.1136 0.0000 -0.0068", "0.0000 5.1816 0.0000", "-0.8647 0.0000 5.2237"], "supercell_matrix": [[-1, 2, -1], [1, 2, 1], [2, -1, -1]], "nearest_image_Å": 12.4, "means_over_directions_in_r²SCAN": {"optical_permittivity": 4.55, "static_permittivity": 17.6, "mean_longitudinal_optical_phonon_meV": 83}, "masses_of_one_band_and_valley_in_HSE06": {"electron": {"density_of_states": 1.6, "harmonic_mean": 1.3}, "hole": {"density_of_states": 3.1, "harmonic_mean": 2.7}}}, "notes_on_the_results": {"notes_with_values_in_HSE06_unless_they_name_another_method": ["This Ca_Hf–S_O(0) lies 0.31 eV above the lowest that was found at that charge, and so is metastable. The level between the two charges' lowest states is at 3.22 eV from the valence band's edge.", "In Ca_Hf–S_O(0), S has left its site.", "At the other charge's structure Ca_Hf–S_O(0) has a lower electronic state than the one whose values are given: by 0.09 eV in DD-r²SCAN (net spin 0 μB) and 0.07 eV in HISS (net spin 0 μB).", "In Ca_Hf–S_O(-1), S has left its site.", "Ca_Hf–S_O(-1) is never the lowest charge (a negative U), by at least 0.49 eV: 0 and -2 are equal at 2.74 eV from the valence band's edge."]}, "run_times": ["HSE06 relaxation and search for lower electronic states in our DFT code, 4 runs (144 atoms): 34 to 41 s each on one H100.", "HSE06 in our DFT code: both charges' relaxations, the points of both curves, and the searches for lower electronic states (144 atoms): 262 s on one H100.", "HSE06 relaxation of the perfect supercell, and band edges in the primitive cell, in our DFT code (144 atoms): 19 s on one H200.", "HSE06 electron–phonon couplings with the band edges in our DFT code (144 atoms): 156 s on one H100.", "DD-r²SCAN in our DFT code: both charges' relaxations, the points of both curves, and the searches for lower electronic states (144 atoms): 320 s on one H100.", "DD-r²SCAN relaxation of the perfect supercell, and band edges in the primitive cell, in our DFT code (144 atoms): 17 s on one H200.", "HISS in our DFT code: both charges' relaxations, the points of both curves, and the searches for lower electronic states (144 atoms): 333 s on one H100.", "HISS relaxation of the perfect supercell, and band edges in the primitive cell, in our DFT code (144 atoms): 49 s on one H200.", "r²SCAN in our DFT code: both charges' relaxations, the points of both curves, and the searches for lower electronic states (144 atoms): 1,354 s on 32 vCPUs (AMD EPYC 9755).", "r²SCAN relaxation of the perfect supercell, and band edges in the primitive cell, in our DFT code (144 atoms): 20 s on 32 vCPUs (AMD EPYC)."]}